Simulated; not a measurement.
{"formula": "ThRhAs", "space_group": "P6_3mc", "property": "relaxed structure and formation energy", "method": {"name": "r²SCAN", "program": "our DFT code", "known_error": "On compounds other than oxides and halides in our tests, it missed measured formation enthalpies by 0.06 eV per atom and volumes by 1.6% on average. Its competing phases and elements may have used any of our builds. Put on one zero, their energies agreed within 0.13 meV per atom in nine of ten, but about one magnetic run in fifty ended in another state."}, "notes": ["The values with spin–orbit coupling rest on a further run, with no atom moved. All the others leave it out. In our tests on ThN and ThTe, the coupling raised the formation energy by 0.01 eV per atom in our DFT code, but by 0.06 and 0.03 in VASP.", "The hull is built from a list of measured and predicted phases of these elements, in the same method. Most of those were relaxed by a learned potential and then loosely by DFT, which in a few left the potential's cell as it was.", "In our tests the cohesive energies of 22 transition metals missed by 0.4 eV per atom on average, and a compound carries its elements' errors in proportion.", "In our tests the cohesive energies of Th to Cm missed by up to 1 eV per atom.", "The states at the Fermi level are averaged over about 0.1 eV.", "The formation energy is relative to fcc Th, fcc Rh and black As (not its usual form).", "Thorium has no stable isotope, so this crystal is radioactive."], "values": {"formation_energy_eV_per_atom": -1.311, "energy_above_hull_meV_per_atom": 0, "cohesive_energy_eV_per_atom": 6.06, "band_gap_eV": 0.0, "states_at_fermi_level_per_eV_per_atom": 0.16, "unenhanced_sommerfeld_coefficient_mJ_per_K2_per_mol_of_atoms": 0.38, "density_g_per_cm3": 10.87, "volume_Å3_per_atom": 20.88, "magnetic_order": "none", "formation_energy_with_spin_orbit_eV_per_atom": -1.311, "band_gap_with_spin_orbit_eV": 0.0, "states_at_fermi_level_with_spin_orbit_per_eV_per_atom": 0.17, "dimensions_of_bonding": 3, "is_polar": true, "nearest_neighbours_Å": {"Rh–As": 2.51, "Th–Rh": 3.03}, "neighbours": {"Th": "6 Rh (3 at 3.03 and 3 at 3.29 Å), 6 As (3 at 3.11 and 3 at 3.21 Å) and 2 Th at 3.90 Å [ThAs₆ octahedron, angles 84 to 94°]", "Rh": "3 As at 2.51 Å and 6 Th (3 at 3.03 and 3 at 3.29 Å) [RhAs₃ trigonal plane]", "As": "3 Rh at 2.51 Å and 6 Th (3 at 3.11 and 3 at 3.21 Å)"}, "lowest_mixture_of_other_formulas": [{"formula": "Th2RhAs2", "space_group": "P6_3/mmc", "share_of_atoms": 0.635, "formation_energy_eV_per_atom": -1.438, "structure_is_from": "OQMD"}, {"formula": "Th3Rh7As4", "space_group": "C2/m", "share_of_atoms": 0.222, "formation_energy_eV_per_atom": -0.997, "structure_is_from": "Alexandria"}, {"formula": "Th2Rh6As", "space_group": "Fm-3m", "share_of_atoms": 0.143, "formation_energy_eV_per_atom": -0.861, "structure_is_from": "Alexandria"}], "energy_above_that_mixture_meV_per_atom": -54}, "structure": {"cell": {"a": 4.309, "c": 7.79}, "sites": [["Th", "2a", 0, 0, 0], ["Rh", "2b", "1/3", "2/3", 0.2229], ["As", "2b", "1/3", "2/3", 0.7608]], "relaxed_in": "r²SCAN", "before_relaxation": {"source": "a calculated one from the Open Quantum Materials Database", "space_group": "P6_3mc", "cell": {"a": 4.339, "c": 7.749}, "sites": [["Th", "2a", 0, 0, 0], ["Rh", "2b", "1/3", "2/3", 0.2233], ["As", "2b", "1/3", "2/3", 0.7637]]}}, "notes_on_the_results": {"notes": ["DFT reaches this structure both by itself and after a learned potential has taken the relaxation's first steps. No distortion of lower symmetry was looked for, except any that an order of spins or orbitals brings, so the crystal may be unstable against one.", "Through its 6 As, Th shares faces with 2 Th, edges with 6 Th and 6 Rh, and corners with 12 Th (Th–As–Th 134°) and 6 Rh. Through its 3 As, Rh shares edges with 6 Th, and corners with 6 Th and 6 Rh (Rh–As–Rh 119°).", "Another structure of this formula, one from Alexandria in space group P6_3/mmc, lies 4 meV per atom below the crystal, which counts as a tie, and has nearly the same volume.", "No lower state came from starting with parallel spins.", "It has no gap, as the valence and conduction bands overlap, by at least 0.48 eV.", "With spin–orbit coupling it has no gap, as the valence and conduction bands overlap by at least 0.50 eV. Without it there is none, as they overlap by at least 0.48 eV. The two overlaps come from different k-points, so a change in them needn't all be the coupling's."]}, "run_times": {"relaxation_and_ground_state": ["The learned potential PET-MAD, first guess at the structure, which DFT may not use (6 atoms): 13 s on 4 vCPUs (AMD EPYC).", "Our DFT code, r²SCAN single point, 6 runs (6 atoms): from 6 s (320 k-points, light settings) to 20 s (1,008 k-points) on 4 vCPUs (Intel Xeon), summing to 70 s.", "Our DFT code, r²SCAN relaxation, 2 runs (6 atoms): 28 s (144 k-points, 6 steps) and 45 s (405 k-points, 7 steps) on 4 vCPUs (Intel Xeon).", "Our DFT code, r²SCAN single point with band energies, 2 runs (6 atoms, 405 k-points): 13 s (bands at 8 k-points) and 30 s (bands at 155 k-points) on 4 vCPUs (Intel Xeon).", "Our DFT code, r²SCAN single point with band energies (6 atoms, 405 k-points, bands at 441 k-points): 15 s on 16 vCPUs (Intel Xeon).", "Our DFT code, r²SCAN single point with density of states (6 atoms, 196 k-points, 1,568-point k-mesh for the density of states): 19 s on 4 vCPUs (Intel Xeon).", "Our DFT code, r²SCAN+SOC single point with density of states (6 atoms, 196 k-points, 1,568-point k-mesh for the density of states): 22 s on 16 vCPUs (Intel Xeon).", "Our DFT code, r²SCAN+SOC single point with band energies (6 atoms, 196 k-points, bands at 10 k-points): 32 s on 4 vCPUs (Intel Xeon).", "Together these used 27 vCPU-minutes."]}}